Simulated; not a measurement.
{"formula": "CoIn6Sn2", "space_group": "P-62m", "property": "electric field gradients and quadrupole couplings", "method": {"name": "r²SCAN", "program": "dft", "known_error": "In our tests on 74 crystals, none a known magnet or with a U, 83 quadrupole couplings lay typically 10% from the measured ones, but small ones can be far off, and in four salts with nearly degenerate d orbitals Fe's Mössbauer splittings were mostly 1.6 to 3 times too large."}, "notes": ["The gradients are for atoms at rest. Vzz is the tensor's principal value of largest size. A coupling is the size of eQVzz/h, for the isotope's tabulated quadrupole moment Q (Stone, IAEA, INDC(NDS)-0833, 2021). A site's number counts its element's sites in the structure's order.", "Spin–orbit coupling is left out, which can move the gradients at and beside In and Sn. In our tests it moved some heavy elements' by next to nothing, and Bi's in Bi₂Se₃ by over half.", "The gradients are those of the magnetic state, whose order, uneven filling of the orbitals or slight distortion can give a site a gradient or an asymmetry that the structure's symmetry forbids. Where it makes a site's atoms differ, the largest is given. An NQR line leaves out the hyperfine field of that order, which would split it.", "The remaining notes are on the crystal's structure and ground state.", "r²SCAN puts the magnetic metals Cr, Fe and Co too low in energy beside many of their compounds, so one that has been made can seem unstable, most of all where that element is among its competing phases. r²SCAN puts grey tin, the reference for Sn, about 0.1 eV per atom too far below white tin, the metal (against the real difference in Mehl et al., arXiv:2010.07168). So a metal's formation energy can be about 0.1 eV too high for each Sn atom, as our fit to measured intermetallics also finds, with a wide scatter. That changes its energy above the hull only where elemental Sn is a competing phase."], "caution": "Some of these results are doubtful; see the notes after them.", "structure": {"cell": {"a": 7.717, "c": 4.166}, "sites": [["Co", "1a", 0, 0, 0], ["In", "3f", 0.3531, 0, 0], ["In", "3g", 0.7669, 0, 0.5], ["Sn", "2d", "1/3", "2/3", 0.5]], "relaxed_in": "r²SCAN", "starting_structure": "a calculated one from the Alexandria database"}, "values": {"sites": {"Co": {"Vzz_1e21_V_per_m2": 0.67, "asymmetry": 0.0, "isotope": "59Co", "quadrupole_coupling_size_MHz": 6.76, "highest_NQR_line_MHz": 1.45}, "In1": {"Vzz_1e21_V_per_m2": -13.2, "asymmetry": 0.1, "Vzz_axis": "at right angles to c (towards a neighbouring Co)", "isotope": "115In", "quadrupole_coupling_size_MHz": 246, "highest_NQR_line_MHz": 41.0}, "In2": {"Vzz_1e21_V_per_m2": -7.3, "asymmetry": 0.71, "Vzz_axis": "along c", "isotope": "115In", "quadrupole_coupling_size_MHz": 136, "highest_NQR_line_MHz": 21.7}, "Sn": {"Vzz_1e21_V_per_m2": 7.64, "asymmetry": 0.0}}}, "ground_state": {"method": "r²SCAN", "program": "dft", "energy_above_hull_meV_per_atom": 79, "magnetic_order": "antiferromagnetic"}, "notes_on_the_results": {"notes": ["By Löwdin's projections, In1's p orbital along the axis of Vzz holds 0.69 electrons, and the two across it 0.52 each on average; In2's p orbital along the axis of Vzz holds 0.71 electrons, and the two across it 0.62 each on average. These counts move charge from anions to cations, so they compare only between sites with like neighbours, and to about 0.03 electron. In our tests an imbalance of under 0.2 electron followed the gradient poorly.", "At Co and Sn, a coarser mesh of k-points may change the gradient by up to a quarter, or by 0.04 × 10²¹ V/m² where it is small.", "The remaining notes are on the crystal's structure and ground state.", "Only some starts reach its moments, and DFT often gives such a metal moments that the real one lacks, so this one's may not be real."]}, "run_times": {"this_property": ["r²SCAN single point with electric field gradients, 2 runs (18 atoms, spin-polarised): 31 s (294 k-points) and 1.7 min (648 k-points) on 16 vCPUs.", "r²SCAN single point (18 atoms, 294 k-points, spin-polarised): 1.7 min on 16 vCPUs (Intel Xeon).", "Together these used 62 vCPU-minutes."]}}